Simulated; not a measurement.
{"fragment": "SiF3N(CH3)2", "formula": "SiC2H6NF3", "face": "tetragonal WSi₂(112)", "about": "Part of a network of reactions for the thermal atomic layer deposition of WSi2 on itself. The slab was cut from the crystal at rev-vdW-DF2's lattice (a = 3.226, c = 7.858 Å), and is 8.4 Å thick, with its lowest 57% of atoms held and Si outermost. In rev-vdW-DF2 it had the lowest surface energy of 19 endings of 9 low-index faces that aren't polar, each in its smallest cell, at chemical potentials midway between those of the film's equilibria with its two neighbouring solids. In rev-vdW-DF2's tests of this slab with Cl, CO and an adatom, a finer k-mesh than the energies' moved an energy of adsorption by up to 0.005 eV (0.3%), a wider cell (where the site was the same) by 0.04 eV (2.4%), and more held layers by 0.09 eV (5.5%), where the percentages are of those energies' mean size. Its outer atoms shift off their symmetric places, in patterns that lie within 0.02 eV a cell of one another. The film is taken to be this form of the crystal, though it may grow in another, or be amorphous.", "method": "Plane-wave PAW DFT. rev-vdW-DF2 made the structures and vibrations, from starts that learned potentials proposed, and r²SCAN+rVV10, optB88-vdW and RPBE are single points on those structures. optB88-vdW is close kin to rev-vdW-DF2, so their agreement shows little, and RPBE has no dispersion, so it binds large fragments too weakly. A star marks what is adsorbed. Each fragment is alone in its cell on a clean face, where a film that grows is crowded and rough. Energies are electronic, with no zero-point energy unless they say so. The slab is W24Si60, with its lowest 48 atoms held, in a cell of 1.24 nm² by 27.5 Å, with a dipole correction. Its k-mesh is 2×2 shifted for structures and 3×3 for energies, which are extrapolated from a Gaussian smearing of 0.2 eV. Each energy had a search for lower electronic states. rev-vdW-DF2's also tested for a magnet, and the other methods have spin only where it found one. Free molecules and solids were relaxed in rev-vdW-DF2 too, in cells and meshes of their own, and each method has one cutoff for them and the slab. Atoms count as bonded within 1.22 times the sum of their covalent radii plus 0.1 Å, and hollows of different stacking aren't told apart. Wavenumbers are with the slab held still, so by the reduced mass the stretch of a bond to one of its atoms is too low, by up to about half where that atom is much the lighter.", "search": "The learned potential PET-MAD relaxed 112 starts, which were made by bringing the free molecule down onto the face, so a form that lies behind a barrier isn't among them. It then tried 96 changes to the lowest. Another learned potential relaxed 144 more starts. DFT relaxed 5 of the proposed structures.", "known_errors": ["Against 9 binding energies of H, O and small molecules on Ru, Rh and Ir, derived from measurements, the mean absolute error was 0.33 eV (29% of the mean size) in rev-vdW-DF2, 0.49 (43%) in r²SCAN+rVV10, 0.33 (29%) in optB88-vdW and 0.29 (25%) in RPBE. In rev-vdW-DF2, all of them were too strong. RPBE's error is mostly that of NH₃ and two alkanes, which it binds too weakly or not at all. In rev-vdW-DF2, 7 differences between them of over 0.2 eV (0.61 on average) were 25% off, and 100% had the right sign. So rev-vdW-DF2 missed our pass mark (0.2 eV and 25%, with differences under 50% off and 85% right in sign). Trends between faces are barely tested. No measured case had a halogen, a precursor or a large ligand, or was on Mo or a compound.", "A random 75 early fragments were searched again, about three times as hard and from another seed. In rev-vdW-DF2 that found a state over 0.1 eV lower (3% of a mean formation energy) in 6 of them, by at most 0.8 eV. The larger ones among them had had about 50 to 65 starts on PET-MAD, where later ones have 112."], "adsorption_energy_eV": {"reaction": "SiF3N(CH3)2(g) → SiF3N(CH3)2*", "rev-vdW-DF2": -0.84, "r²SCAN+rVV10": -1.01, "optB88-vdW": -0.9, "RPBE": 0.21, "range": "1.22 eV, 165% of their mean size (0.17 eV without RPBE)", "signs": "differ, but only by RPBE's"}, "formation_energy_eV": {"reaction": "2 CH4(g) + NH3(g) + SiH4(g) + 3 HF(g) → SiF3N(CH3)2* + 6 H2(g)", "rev-vdW-DF2": -3.41, "r²SCAN+rVV10": -3.66, "optB88-vdW": -3.68, "RPBE": -1.44, "range": "2.24 eV, 74% of their mean size (0.27 eV without RPBE)", "signs": "agree"}, "desorption": {"about": "Whole, by detailed balance with an ideal gas, assuming that every collision sticks with no barrier, on 15 sites a nm². It may react sooner. The adsorbate's atoms vibrate harmonically on a rigid slab, with imaginary modes and those under 50 cm⁻¹ raised to that, which understates the entropy of what is loosely bound.", "°C": [200, 300, 400], "rev-vdW-DF2_zero_point_change_on_adsorbing_eV": 0.04, "free_energy_of_adsorption_at_10_Pa_eV": {"rev-vdW-DF2": [0.54, 0.81, 1.08], "r²SCAN+rVV10": [0.37, 0.64, 0.91], "optB88-vdW": [0.48, 0.75, 1.02]}, "log10_rate_constant_per_s": {"rev-vdW-DF2": [9.6, 11.0, 11.9], "r²SCAN+rVV10": [7.8, 9.5, 10.6], "optB88-vdW": [9.0, 10.4, 11.4], "range": [1.8, 1.5, 1.3]}, "unbound_at_this_structure_or_too_weakly_bound_for_a_rate_in": ["RPBE"]}, "in_rev-vdW-DF2": {"bonded": "N to 1 Si", "bonds_to_the_slab_Å": {"N5–Si(s)": [2.12]}, "own_bonds_Å": {"C1–N5": 1.5, "N5–C6": 1.5, "N5–Si10": 1.77, "Si10–F11": 1.57, "Si10–F12": 1.59, "Si10–F13": 1.57}, "bader_charge_e": -0.05, "bader_charges_e": {"C1": 0.24, "N5": -1.51, "C6": 0.24, "Si10": 3.25, "F11": -0.85, "F12": -0.84, "F13": -0.85}, "work_function_eV": {"clean": 4.63, "with_it": 3.86}, "largest_move_of_a_slab_atom_Å": 0.04, "wavenumbers_cm-1": "27 44 56 77 85 122 162 193 224 242 250 266 282 308 372 401 449 636 822 880 940 979 988 1079 1086 1150 1215 1383 1409 1420 1430 1441 1447 2928 2932 3004 3005 3027 3031", "poses_and_their_eV_above_it_on_the_structures_mesh": [["N to 1 Si", 0.0], ["N to 1 Si", 0.06]], "structure_Å": "C1 0.00 0.00 2.50; H2 0.26 -1.03 2.24; H3 0.13 0.17 3.58; H4 0.65 0.68 1.94; N5 -1.42 0.29 2.10; C6 -1.76 1.70 2.49; H7 -1.09 2.37 1.93; H8 -2.80 1.93 2.20; H9 -1.63 1.84 3.57; Si10 -2.52 -0.84 2.90; F11 -4.02 -0.48 2.58; F12 -2.32 -0.68 4.47; F13 -2.15 -2.33 2.54; Si(s) -1.43 0.22 -0.02"}, "run_times": ["a search for a fragment's poses with the learned potential PET-MAD (97 atoms): 910 s on 16 vCPUs (Intel Xeon).", "relaxations with a learned potential, and not DFT (97 atoms): 15 s on one shared H100.", "rev-vdW-DF2 relaxation of a slab, 6 runs (84 to 97 atoms): 26 to 471 s each on 16 vCPUs (AMD EPYC, Intel Xeon).", "rev-vdW-DF2 single point on a slab, with a search for lower electronic states, 3 runs (84 to 97 atoms): 15 to 968 s each on 16 vCPUs (AMD EPYC, Intel Xeon).", "r²SCAN+rVV10 single point on a slab, with a search for lower electronic states, 2 runs (84 to 97 atoms): 90 to 155 s each on 16 vCPUs (AMD EPYC).", "optB88-vdW single point on a slab, with a search for lower electronic states, 2 runs (84 to 97 atoms): 30 to 113 s each on 16 vCPUs (AMD EPYC, Intel Xeon).", "RPBE single point on a slab, with a search for lower electronic states, 2 runs (84 to 97 atoms): 39 to 156 s each on 16 vCPUs (Intel Xeon).", "rev-vdW-DF2 force constants of an adsorbate by finite differences in the DFT code, 3 runs (97 atoms): 330 to 716 s each on 16 vCPUs (AMD EPYC, Intel Xeon)."]}